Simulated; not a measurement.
{"formula": "Rb2AgNbS4", "space_group": "Fddd", "property": "point defect", "of": {"defect": "interstitial H"}, "method": {"name": "HSE06 supercell at one k-point, with the atoms held where r²SCAN+rVV10 left them after a search in PBEsol, and corrected for its size", "program": "VASP 6.6.1, with our DFT code for the band gap and the permittivities, and pydefect 0.10.1 for the correction"}, "notes": ["Charges from +1 to −1 were calculated, in a supercell of 48 atoms whose images lie 11.1 Å apart. There, at one mean-value k-point, away from Γ, VASP relaxed eleven defect structures with PBEsol, and then, with r²SCAN+rVV10, the best at each charge that the defect held. A relaxation stops, often at its first step in the second functional, once it is predicted to gain under 4 meV more in the first or 8 meV in the second, and that gain is counted. One that runs out of steps may have up to 50 meV left. The size correction (after Kumagai and Oba) uses a static permittivity of 5.6 to 7.9 by axis.", "Only its likeliest places were calculated, so a lower one may have been missed. Only the nearest neighbours are listed, so longer bonds may be left out.", "The remaining notes are on the crystal's structure and ground state.", "r²SCAN+rVV10 puts Cu's and Ag's filled d levels too high, so such a compound's gap is typically 0.6 to 1.1 eV too narrow, and can close."], "caution": "Some of these results are doubtful; see the notes after them.", "values": {"host_band_gap_eV": 3.13, "stable_charges": [1, 0, -1], "transition_levels": [{"charges": "+1/0", "above_valence_band_eV": 1.82, "below_conduction_band_eV": 1.31}, {"charges": "0/-1", "above_valence_band_eV": 2.3, "below_conduction_band_eV": 0.83}]}, "structure": {"origin_choice": 2, "cell": {"a": 5.906, "b": 13.459, "c": 23.266}, "sites": [["Rb", "16g", 0.125, 0.125, 0.4443], ["Ag", "8a", 0.125, 0.125, 0.125], ["Nb", "8b", 0.125, 0.125, 0.625], ["S", "32h", 0.0917, 0.2737, 0.9322]], "relaxed_in": "r²SCAN+rVV10", "starting_structure": "a measured one from the Crystallography Open Database"}, "ground_state": {"method": "r²SCAN+rVV10", "program": "our DFT code", "energy_above_hull_meV_per_atom": 0, "magnetic_order": "none"}, "notes_on_the_results": {"notes": ["VASP then ran HSE06 on three of the defect's structures and on the perfect cell, with the atoms held. Those are the states that were stable in r²SCAN or might become so, and the hybrid hasn't tested any other charge. The valence-band top is the perfect cell's highest level, moved by r²SCAN's step from its k-point to the true top, and the gap of 3.1 eV is HSE06's by our DFT code.", "As the Fermi level rises through the gap, the defect's charge goes from +1 to 0, then −1. (+1/0) lies 1.82 eV above the valence-band top and 1.31 eV below the conduction-band bottom. (0/−1) lies 2.30 eV above the valence-band top and 0.83 eV below the conduction-band bottom.", "Counting from the valence-band top, the study from r²SCAN+rVV10's energies, in the same gap, has (+1/0) at 1.82 eV; (0/−1) at 2.08 eV.", "At a charge of +1, it has 1 S at 1.37 Å. At a charge of 0, with one unpaired electron and 79% of the atoms' spin on one Nb, it has 1 S at 1.39 Å. At a charge of −1, it has 1 Nb at 1.81 Å and 1 Rb at 2.64 Å.", "HSE06 often makes so wide a gap too narrow, by a few tenths of an eV or, in the widest, by over 2 eV, so levels may lie further from one edge or both than is given, and one just inside the true gap may be missed."], "on_the_method": {"known_error": "This sort of defect wasn't checked systematically, but donors' levels deeper than 0.1 eV were 0.3 eV from measured ones on average, and anion vacancies' 0.5 eV."}}, "run_times": {"this_property": ["Our DFT code, r²SCAN single point, 2 runs (16 atoms): 11 s (20 k-points) and 24 s (120 k-points) on 4 vCPUs (AMD EPYC).", "Our DFT code, r²SCAN single point with band energies (16 atoms, 20 k-points, bands at 64 k-points): 11 s on 16 vCPUs (AMD EPYC).", "Our DFT code, r²SCAN single point with band energies (16 atoms, 20 k-points, bands at 20 k-points): 22 s on 4 vCPUs (AMD EPYC).", "Our DFT code, HSE06 single point with band energies (16 atoms, 24 k-points, bands at 2 k-points): 3.4 min on 16 vCPUs (AMD EPYC).", "Our DFT code, r²SCAN single point with band energies (16 atoms, 75 k-points, bands at 4 k-points): 19 s on 4 vCPUs (AMD EPYC).", "Our DFT code, r²SCAN DFPT Γ-point phonons, permittivity and Born charges with their ground state (16 atoms, 40 k-points, further k-points of its own for the field's response): 55 s on 16 vCPUs (AMD EPYC).", "pydefect, finite-size charge corrections, 13 runs: 2 to 3 s each on 4 vCPUs, summing to 34 s.", "Its runs, timed or not, include those on the perfect crystal, and the semilocal search for the defect's structures."]}}